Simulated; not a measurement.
{"formula": "VRh8Ga2", "space_group": "C2/m", "property": "Bader charges", "method": {"name": "r²SCAN, with Bader's analysis of the density", "program": "our DFT code", "known_error": "In our tests on over 100 crystals, our DFT code's and VASP's mean charges of an element differed by 0.01 e in the median, and by about 0.3 e at most, in perchlorates, where our DFT code's match a calculation with all the electrons."}, "notes": ["Sites are numbered by element in the order of the structure's list, and are given only where an element's atoms differ by 0.05 e or more.", "A Bader charge is not an oxidation state: in a salt it's usually smaller, and in an alloy it also counts how the atoms share the space.", "Our own script averages the atoms' charges, and gives any maximum of the density on a bond between two like atoms of a non-metal or metalloid to those atoms.", "Electrons between the atoms, as in an electride, count as an atom's unless the density has a maximum there."], "values": {"mean_charges_e": {"V": 1.3, "Rh": -0.31, "Ga": 0.59}, "charges_of_unlike_sites_e": {"Rh1": -0.35, "Rh2": -0.31, "Rh3": -0.32, "Rh4": -0.25}, "mean_basin_volumes_Å3": {"V": 9.0, "Rh": 14.9, "Ga": 11.3}}, "structure": {"cell": {"a": 13.485, "b": 3.858, "c": 6.047, "beta": 106.65}, "sites": [["V", "2a", 0, 0, 0], ["Rh", "4i", 0.0972, 0, 0.4524], ["Rh", "4i", 0.1781, 0, 0.9156], ["Rh", "4i", 0.3667, 0, 0.8239], ["Rh", "4i", 0.4584, 0, 0.2726], ["Ga", "4i", 0.2755, 0, 0.3483]], "relaxed_in": "r²SCAN", "starting_structure": "a calculated one from the Alexandria database"}, "ground_state": {"method": "r²SCAN", "program": "our DFT code", "energy_above_hull_meV_per_atom": 70, "magnetic_order": "none"}, "run_times": {"this_property": ["Our DFT code, r²SCAN single point with Bader charges (11 atoms, 600 k-points): 46 s on 16 vCPUs (Intel Xeon)."]}}